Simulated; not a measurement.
{"material": "amorphous Hf₀.₆Al₀.₄O₁.₈ on SiGe", "family": "amorphous oxides melted in DFT on cubic channels", "design": {"channel": "SiGe", "host": "Hf", "guest": "Al", "share": 0.4, "nitrogen": 0}, "what": "one periodic stack of amorphous Hf₀.₆Al₀.₄O₁.₈ and SiGe(001), with two interfaces", "formula": "Al18Hf27Ge44O97Si44", "method": "A stack is periodic, with two abrupt interfaces on SiGe(001), and has no native oxide, interlayer, hydrogen or fixed charge. The insulator has just enough extra anions to take the electrons of the faces' cut bonds. The channel is an unstrained, ordered cell of eight atoms, and not a random alloy. The insulator was first melted and quenched between the faces by the learned potential PET-MAD. It was melted again by Langevin dynamics in r²SCAN (420 eV, Γ point, steps of 3 fs, every mass set to 25 u), for 3.6 ps at 4500 K, and cooled over 8.1 ps. The channel was held as the potential had left it, and its outer three planes were freed below 1100 K. Then r²SCAN relaxed it for up to about eight steps at one k-point, with the channel's inner planes held, and lined up the two sides by the potentials at their atoms. The insulator's edges are medians over 6 cells of the glass alone, which PET-MAD quenched and r²SCAN relaxed. They are from PBE0 with 1/ε∞ of exact exchange, in one snapshot of PET-MAD's zero-point and 300 K vibrations. The channel's edges are HSE06's at r²SCAN's lattice, with the valence edge raised as spin–orbit coupling raises r²SCAN's. The code is our DFT code, but for the channel's lattice and spin–orbit shift and the glass's ε∞, which are VASP's.", "check_against_measurements": {"summary": "This method failed its check, on eight pairs whose measured values were already known, all by internal photoemission in one group. The insulator's conduction edge over the channel's valence edge was 0.46 eV off about its mean miss (root mean square), where 0.35 was asked. The same stacks gave about 0.6 without the DFT melt, and one value for every pair would give 0.22. The edge lay 0.4 eV too low on silicon, on average, with ZrO₂'s 0.9 eV too low, and 0.4 eV too high on Ge and GaAs. Barriers for holes weren't scored. The channel's gap, which the barrier for electrons subtracts, is unchecked, as are the density, the permittivity and the bonds.", "properties": {}}, "caveats": ["The channel's faces keep much of the shape that the potential gave them. In trials, about three quarters of silicon's bonds to the insulator outlasted the DFT melt, and a third of Ge's and GaAs's. A silica-rich glass may melt only in part, as half or more of a silica layer's bonds outlasted it too.", "A stack has a gap if r²SCAN gives it over 0.3 eV at its one k-point. The others are averaged in, and the mean is unsound if they are the majority.", "By our own rule, a cell is partly crystallised if its cations' strongest Bragg peak is over half a perfect crystal's. Glassy ones have 0.15 to 0.4 of it, and some lie between.", "The hybrid's gaps of these glasses can miss those of real films by about 2 eV either way. Silica's is 9.9 eV against a measured 8.9 (Afanas'ev and Stesmans, 2000)."], "this_stack": {"electron_barrier_ev": 2.404, "hole_barrier_ev": 3.293, "r2scan_gap_at_one_k_point_ev": 1.082}, "mean_of_all_stacks": {"electron_barrier_ev": 2.24, "hole_barrier_ev": 3.463, "percent_with_a_gap": 50.0}, "partly_crystallised": false, "strongest_bragg_peak_of_the_cations": 0.282, "mean_atom_of_the_channel_faces": {"bonds_to_insulator_anions": 2.0, "bonds_to_insulator_cations": 0.0, "bonds_along_the_face": 0.0, "share_with_under_four_bonds": 0.062}, "largest_force_left_ev_angstrom": 0.263, "without_the_dft_melt": {"electron_barrier_ev": 2.112, "hole_barrier_ev": 3.59}, "share_of_face_bonds_that_outlasted_the_dft_melt": 0.61, "share_of_insulator_bonds_that_outlasted_it": 0.12, "oxygen_oxygen_bonds": 0, "structure_from_learned_potential": {"lattice_angstrom": [[11.106, 0.0, 0.0], [0.0, 11.106, 0.0], [0.0, 0.0, 31.207]], "sites_fractional": [["Si", 0.0366, 0.0142, 0.4521], ["Ge", 0.2452, 0.2317, 0.4462], ["Si", 0.9662, 0.4712, 0.4433], ["Ge", 0.2643, 0.7735, 0.4437], ["Si", 0.488, 0.971, 0.4501], ["Ge", 0.7613, 0.2619, 0.4405], ["Si", 0.5272, 0.5225, 0.4423], ["Ge", 0.7442, 0.7323, 0.4359], ["Si", 0.12, 0.3704, 0.4043], ["Ge", 0.3914, 0.1199, 0.4036], ["Si", 0.1191, 0.8779, 0.4007], ["Ge", 0.3793, 0.6259, 0.4014], ["Si", 0.6203, 0.3765, 0.3985], ["Ge", 0.8878, 0.114, 0.4043], ["Si", 0.6173, 0.8741, 0.3998], ["Ge", 0.8795, 0.6103, 0.3946], ["Si", 0.0032, 0.2466, 0.3575], ["Ge", 0.2503, 0.0034, 0.3574], ["Si", 0.003, 0.749, 0.3561], ["Ge", 0.244, 0.4984, 0.3588], ["Si", 0.5012, 0.248, 0.3564], ["Ge", 0.7484, 0.0008, 0.358], ["Si", 0.5012, 0.7489, 0.3552], ["Ge", 0.7423, 0.4971, 0.3527], ["Si", 0.1223, 0.125, 0.3114], ["Ge", 0.3778, 0.375, 0.3114], ["Si", 0.1223, 0.625, 0.3114], ["Ge", 0.3778, 0.875, 0.3114], ["Si", 0.6223, 0.125, 0.3114], ["Ge", 0.8778, 0.375, 0.3114], ["Si", 0.6223, 0.625, 0.3114], ["Ge", 0.8778, 0.875, 0.3114], ["Si", 0.0027, 0.0, 0.2669], ["Ge", 0.2472, 0.25, 0.2669], ["Si", 0.0027, 0.5, 0.2669], ["Ge", 0.2472, 0.75, 0.2669], ["Si", 0.5027, 0.0, 0.2669], ["Ge", 0.7472, 0.25, 0.2669], ["Si", 0.5027, 0.5, 0.2669], ["Ge", 0.7472, 0.75, 0.2669], ["Si", 0.1223, 0.375, 0.2224], ["Ge", 0.3778, 0.125, 0.2224], ["Si", 0.1223, 0.875, 0.2224], ["Ge", 0.3778, 0.625, 0.2224], ["Si", 0.6223, 0.375, 0.2224], ["Ge", 0.8778, 0.125, 0.2224], ["Si", 0.6223, 0.875, 0.2224], ["Ge", 0.8778, 0.625, 0.2224], ["Si", 0.0027, 0.25, 0.1779], ["Ge", 0.2472, 0.0, 0.1779], ["Si", 0.0027, 0.75, 0.1779], ["Ge", 0.2472, 0.5, 0.1779], ["Si", 0.5027, 0.25, 0.1779], ["Ge", 0.7472, 0.0, 0.1779], ["Si", 0.5027, 0.75, 0.1779], ["Ge", 0.7472, 0.5, 0.1779], ["Si", 0.1223, 0.125, 0.1335], ["Ge", 0.3778, 0.375, 0.1335], ["Si", 0.1223, 0.625, 0.1335], ["Ge", 0.3778, 0.875, 0.1335], ["Si", 0.6223, 0.125, 0.1335], ["Ge", 0.8778, 0.375, 0.1335], ["Si", 0.6223, 0.625, 0.1335], ["Ge", 0.8778, 0.875, 0.1335], ["Si", 0.9984, 0.0048, 0.0883], ["Ge", 0.2495, 0.2492, 0.0855], ["Si", 0.9998, 0.4974, 0.0871], ["Ge", 0.2479, 0.7524, 0.089], ["Si", 0.4973, 0.0057, 0.0859], ["Ge", 0.7502, 0.2481, 0.0888], ["Si", 0.5016, 0.4994, 0.0885], ["Ge", 0.7478, 0.7517, 0.0877], ["Si", 0.1174, 0.3708, 0.0411], ["Ge", 0.381, 0.1346, 0.0347], ["Si", 0.1205, 0.8778, 0.0455], ["Ge", 0.3848, 0.6345, 0.0452], ["Si", 0.6218, 0.371, 0.0446], ["Ge", 0.8958, 0.1472, 0.0423], ["Si", 0.622, 0.8795, 0.0437], ["Ge", 0.8846, 0.6315, 0.042], ["Si", 0.0402, 0.2438, 0.9826], ["Ge", 0.2209, 0.0137, 0.9953], ["Si", 0.0276, 0.7406, 0.9983], ["Ge", 0.2323, 0.527, 0.006], ["Si", 0.5424, 0.2375, 0.9908], ["Ge", 0.7457, 0.0242, 0.004], ["Si", 0.5203, 0.7399, 0.9983], ["Ge", 0.725, 0.5246, 0.0028], ["O", 0.6718, 0.1365, 0.883], ["O", 0.5499, 0.4271, 0.6663], ["O", 0.7384, 0.3158, 0.7949], ["O", 0.8598, 0.8789, 0.5661], ["O", 0.0817, 0.4112, 0.7144], ["O", 0.9015, 0.8492, 0.6553], ["Al", 0.8632, 0.7545, 0.5319], ["Al", 0.6456, 0.0366, 0.7713], ["Hf", 0.7868, 0.2111, 0.8459], ["O", 0.5123, 0.5295, 0.8962], ["O", 0.9219, 0.4265, 0.5642], ["O", 0.4145, 0.9923, 0.695], ["O", 0.4301, 0.7681, 0.6345], ["Hf", 0.7995, 0.312, 0.5374], ["O", 0.13, 0.6508, 0.7126], ["O", 0.7407, 0.4764, 0.9466], ["O", 0.7531, 0.6632, 0.5578], ["Al", 0.0541, 0.1697, 0.8891], ["O", 0.9267, 0.3134, 0.96], ["Al", 0.7158, 0.161, 0.635], ["O", 0.939, 0.2764, 0.8722], ["O", 0.3285, 0.2756, 0.6999], ["Al", 0.6053, 0.4245, 0.917], ["O", 0.4437, 0.2977, 0.5772], ["O", 0.5013, 0.9942, 0.9013], ["Hf", 0.9393, 0.045, 0.6714], ["O", 0.2435, 0.3363, 0.7832], ["O", 0.4593, 0.7944, 0.9556], ["Hf", 0.3299, 0.6283, 0.6129], ["O", 0.8033, 0.4178, 0.7081], ["O", 0.9782, 0.2155, 0.752], ["O", 0.9213, 0.7186, 0.7411], ["O", 0.975, 0.0354, 0.8908], ["O", 0.9684, 0.8022, 0.9564], ["O", 0.4069, 0.2668, 0.8377], ["O", 0.7059, 0.2654, 0.5934], ["Al", 0.4012, 0.423, 0.6927], ["O", 0.6071, 0.9912, 0.8246], ["Al", 0.7732, 0.8915, 0.6157], ["O", 0.5088, 0.7583, 0.8513], ["O", 0.1612, 0.1688, 0.8462], ["O", 0.1072, 0.6341, 0.8033], ["Hf", 0.9254, 0.6869, 0.8097], ["O", 0.3259, 0.504, 0.6533], ["Hf", 0.7723, 0.8023, 0.714], ["O", 0.7318, 0.8699, 0.8859], ["Hf", 0.9656, 0.0215, 0.5585], ["O", 0.8921, 0.9695, 0.7273], ["O", 0.5082, 0.7684, 0.5295], ["O", 0.2749, 0.7199, 0.8881], ["Hf", 0.9581, 0.535, 0.7192], ["O", 0.1749, 0.7206, 0.6185], ["O", 0.3695, 0.8887, 0.4567], ["O", 0.4782, 0.4905, 0.4909], ["O", 0.4495, 0.0061, 0.5811], ["O", 0.5329, 0.3133, 0.947], ["Hf", 0.1306, 0.6032, 0.5205], ["O", 0.063, 0.9701, 0.8016], ["O", 0.869, 0.3748, 0.4649], ["Al", 0.2822, 0.9449, 0.7248], ["Al", 0.1962, 0.0385, 0.8108], ["O", 0.8579, 0.8586, 0.8154], ["Al", 0.6595, 0.0017, 0.9136], ["O", 0.8934, 0.5119, 0.7796], ["O", 0.8684, 0.5518, 0.8598], ["O", 0.2271, 0.4838, 0.4866], ["Al", 0.467, 0.6062, 0.8517], ["O", 0.3077, 0.2603, 0.4975], ["O", 0.3688, 0.5215, 0.7375], ["Hf", 0.4756, 0.1644, 0.7155], ["Hf", 0.5815, 0.406, 0.5994], ["O", 0.829, 0.1915, 0.6747], ["Hf", 0.3435, 0.4137, 0.5264], ["Al", 0.6879, 0.503, 0.6812], ["Hf", 0.4241, 0.4112, 0.7871], ["O", 0.334, 0.5775, 0.8193], ["O", 0.0111, 0.7422, 0.8689], ["O", 0.6346, 0.8942, 0.5882], ["Al", 0.2479, 0.2979, 0.8374], ["O", 0.9973, 0.5663, 0.4799], ["O", 0.9844, 0.6745, 0.5556], ["Hf", 0.2518, 0.6483, 0.7615], ["O", 0.1331, 0.6455, 0.9859], ["Al", 0.1819, 0.0532, 0.6462], ["Hf", 0.6636, 0.8208, 0.8276], ["Hf", 0.8113, 0.2509, 0.7376], ["Hf", 0.3684, 0.8648, 0.9076], ["Hf", 0.0718, 0.7565, 0.6652], ["O", 0.4877, 0.1003, 0.7756], ["O", 0.2417, 0.5262, 0.5657], ["O", 0.9146, 0.178, 0.5442], ["O", 0.478, 0.5484, 0.5757], ["Hf", 0.8779, 0.5649, 0.5962], ["O", 0.6672, 0.4442, 0.5437], ["O", 0.6616, 0.1366, 0.7265], ["O", 0.1263, 0.2571, 0.931], ["O", 0.2168, 0.4223, 0.869], ["O", 0.6767, 0.8878, 0.6651], ["O", 0.5564, 0.5086, 0.8135], ["Hf", 0.5931, 0.6179, 0.5299], ["O", 0.2988, 0.8128, 0.7539], ["O", 0.281, 0.4598, 0.9581], ["Al", 0.5357, 0.9182, 0.5439], ["O", 0.7192, 0.3758, 0.875], ["O", 0.8117, 0.7888, 0.4818], ["Hf", 0.4682, 0.0906, 0.844], ["O", 0.701, 0.645, 0.703], ["O", 0.8012, 0.0931, 0.7942], ["O", 0.0585, 0.0139, 0.6135], ["O", 0.7341, 0.667, 0.8047], ["O", 0.2553, 0.9552, 0.9432], ["O", 0.5539, 0.1392, 0.6449], ["O", 0.0544, 0.5084, 0.9135], ["O", 0.0922, 0.1438, 0.6808], ["O", 0.2071, 0.742, 0.4952], ["Hf", 0.1538, 0.6141, 0.8663], ["O", 0.8175, 0.0463, 0.6176], ["O", 0.625, 0.1183, 0.9795], ["Al", 0.429, 0.1538, 0.601], ["O", 0.0082, 0.9636, 0.4997], ["O", 0.2963, 0.1301, 0.6258], ["Hf", 0.913, 0.8738, 0.9021], ["O", 0.5496, 0.998, 0.4955], ["O", 0.1354, 0.1187, 0.4585], ["O", 0.6192, 0.638, 0.9866], ["O", 0.3217, 0.9894, 0.8436], ["O", 0.6677, 0.8801, 0.7589], ["O", 0.5123, 0.3352, 0.7408], ["Hf", 0.5092, 0.9196, 0.64], ["Al", 0.1776, 0.4056, 0.923], ["O", 0.2413, 0.0761, 0.7563], ["O", 0.174, 0.9194, 0.6813], ["O", 0.7797, 0.9739, 0.9504], ["Al", 0.919, 0.9799, 0.7841], ["O", 0.0857, 0.1026, 0.9846], ["O", 0.9546, 0.6041, 0.655], ["Hf", 0.8887, 0.4286, 0.91], ["Hf", 0.7407, 0.489, 0.8183], ["Hf", 0.1507, 0.2562, 0.7308], ["O", 0.7038, 0.2295, 0.491], ["O", 0.727, 0.5071, 0.6263], ["O", 0.6348, 0.6178, 0.4611]]}, "structure_after_r2scan_melt": {"lattice_angstrom": [[11.106, 0.0, 0.0], [0.0, 11.106, 0.0], [0.0, 0.0, 31.207]], "sites_fractional": [["Si", 0.0156, 0.0307, 0.4514], ["Ge", 0.2479, 0.2172, 0.4526], ["Si", 0.9703, 0.4622, 0.4452], ["Ge", 0.2546, 0.7534, 0.4464], ["Si", 0.471, 0.9607, 0.4541], ["Ge", 0.7544, 0.2639, 0.4404], ["Si", 0.5233, 0.5141, 0.4404], ["Ge", 0.719, 0.7261, 0.4372], ["Si", 0.1232, 0.3643, 0.4054], ["Ge", 0.3853, 0.1136, 0.4051], ["Si", 0.1063, 0.8725, 0.4063], ["Ge", 0.3749, 0.619, 0.3998], ["Si", 0.6221, 0.3797, 0.3957], ["Ge", 0.8792, 0.1199, 0.402], ["Si", 0.6042, 0.8698, 0.4009], ["Ge", 0.8787, 0.6138, 0.4013], ["Si", 0.0027, 0.2475, 0.3571], ["Ge", 0.2446, 0.9933, 0.3597], ["Si", 0.9993, 0.7483, 0.3571], ["Ge", 0.2405, 0.4956, 0.358], ["Si", 0.4999, 0.2437, 0.3561], ["Ge", 0.7416, 0.9941, 0.3588], ["Si", 0.4961, 0.7467, 0.3534], ["Ge", 0.7499, 0.5006, 0.354], ["Si", 0.1223, 0.125, 0.3114], ["Ge", 0.3778, 0.375, 0.3114], ["Si", 0.1223, 0.625, 0.3114], ["Ge", 0.3778, 0.875, 0.3114], ["Si", 0.6223, 0.125, 0.3114], ["Ge", 0.8778, 0.375, 0.3114], ["Si", 0.6223, 0.625, 0.3114], ["Ge", 0.8778, 0.875, 0.3114], ["Si", 0.0027, 0.0, 0.2669], ["Ge", 0.2472, 0.25, 0.2669], ["Si", 0.0027, 0.5, 0.2669], ["Ge", 0.2472, 0.75, 0.2669], ["Si", 0.5027, 0.0, 0.2669], ["Ge", 0.7472, 0.25, 0.2669], ["Si", 0.5027, 0.5, 0.2669], ["Ge", 0.7472, 0.75, 0.2669], ["Si", 0.1223, 0.375, 0.2224], ["Ge", 0.3778, 0.125, 0.2224], ["Si", 0.1223, 0.875, 0.2224], ["Ge", 0.3778, 0.625, 0.2224], ["Si", 0.6223, 0.375, 0.2224], ["Ge", 0.8778, 0.125, 0.2224], ["Si", 0.6223, 0.875, 0.2224], ["Ge", 0.8778, 0.625, 0.2224], ["Si", 0.0027, 0.25, 0.1779], ["Ge", 0.2472, 0.0, 0.1779], ["Si", 0.0027, 0.75, 0.1779], ["Ge", 0.2472, 0.5, 0.1779], ["Si", 0.5027, 0.25, 0.1779], ["Ge", 0.7472, 0.0, 0.1779], ["Si", 0.5027, 0.75, 0.1779], ["Ge", 0.7472, 0.5, 0.1779], ["Si", 0.1223, 0.125, 0.1335], ["Ge", 0.3778, 0.375, 0.1335], ["Si", 0.1223, 0.625, 0.1335], ["Ge", 0.3778, 0.875, 0.1335], ["Si", 0.6223, 0.125, 0.1335], ["Ge", 0.8778, 0.375, 0.1335], ["Si", 0.6223, 0.625, 0.1335], ["Ge", 0.8778, 0.875, 0.1335], ["Si", 0.0007, 0.9979, 0.09], ["Ge", 0.2478, 0.2478, 0.0871], ["Si", 0.9963, 0.5083, 0.0902], ["Ge", 0.2557, 0.7463, 0.0885], ["Si", 0.4936, 0.0081, 0.0892], ["Ge", 0.7536, 0.2507, 0.0861], ["Si", 0.5045, 0.5035, 0.0871], ["Ge", 0.7443, 0.7538, 0.0894], ["Si", 0.1219, 0.3898, 0.0489], ["Ge", 0.3749, 0.1237, 0.0384], ["Si", 0.1334, 0.8827, 0.0487], ["Ge", 0.3893, 0.6313, 0.0377], ["Si", 0.6213, 0.3776, 0.0424], ["Ge", 0.8807, 0.1172, 0.0407], ["Si", 0.6145, 0.8797, 0.0493], ["Ge", 0.883, 0.6443, 0.0418], ["Si", 0.0123, 0.2131, 0.9903], ["Ge", 0.2343, 0.0044, 0.9921], ["Si", 0.0439, 0.7439, 0.0036], ["Ge", 0.2374, 0.511, 0.9994], ["Si", 0.5261, 0.2358, 0.9978], ["Ge", 0.7194, 0.0163, 0.0055], ["Si", 0.522, 0.7567, 0.9975], ["Ge", 0.7364, 0.5356, 0.997], ["O", 0.7588, 0.9378, 0.96], ["O", 0.2883, 0.1769, 0.626], ["O", 0.7698, 0.7977, 0.8869], ["O", 0.5189, 0.7731, 0.6162], ["O", 0.814, 0.6257, 0.7031], ["O", 0.1761, 0.0401, 0.571], ["Al", 0.0718, 0.6363, 0.5231], ["Al", 0.4419, 0.6565, 0.8476], ["Hf", 0.4008, 0.3937, 0.9082], ["O", 0.7186, 0.564, 0.8592], ["O", 0.4743, 0.2744, 0.5707], ["O", 0.4507, 0.204, 0.6811], ["O", 0.6703, 0.3202, 0.6479], ["Hf", 0.6193, 0.4192, 0.5983], ["O", 0.5212, 0.4211, 0.8082], ["O", 0.0821, 0.8046, 0.8463], ["O", 0.8674, 0.7917, 0.7977], ["Al", 0.6046, 0.1366, 0.864], ["O", 0.9964, 0.2499, 0.9399], ["Al", 0.5973, 0.2468, 0.6914], ["O", 0.0496, 0.4482, 0.8761], ["O", 0.2844, 0.7594, 0.7395], ["Al", 0.449, 0.8848, 0.9042], ["O", 0.1193, 0.7524, 0.5937], ["O", 0.7741, 0.5252, 0.9396], ["Hf", 0.3371, 0.1386, 0.5675], ["O", 0.0031, 0.2592, 0.5556], ["O", 0.4757, 0.838, 0.9581], ["Hf", 0.4567, 0.623, 0.6467], ["O", 0.6787, 0.5345, 0.77], ["O", 0.4991, 0.9386, 0.7014], ["O", 0.6087, 0.3163, 0.739], ["O", 0.3821, 0.911, 0.7953], ["O", 0.1242, 0.624, 0.9912], ["O", 0.9053, 0.3379, 0.6742], ["O", 0.3262, 0.8443, 0.5604], ["Al", 0.6928, 0.7494, 0.6137], ["O", 0.2631, 0.054, 0.714], ["Al", 0.5063, 0.5342, 0.764], ["O", 0.1813, 0.0145, 0.8234], ["O", 0.3352, 0.1989, 0.7922], ["O", 0.2897, 0.3978, 0.8553], ["Hf", 0.4608, 0.809, 0.7493], ["O", 0.5104, 0.9892, 0.5034], ["Hf", 0.7601, 0.6833, 0.7573], ["O", 0.9417, 0.6319, 0.8611], ["Hf", 0.5163, 0.8713, 0.5564], ["O", 0.7535, 0.0896, 0.8845], ["O", 0.4645, 0.4412, 0.6387], ["O", 0.2997, 0.9195, 0.8901], ["Hf", 0.6974, 0.3513, 0.7907], ["O", 0.202, 0.3933, 0.6148], ["O", 0.2208, 0.6736, 0.502], ["O", 0.9627, 0.7427, 0.5186], ["O", 0.94, 0.0016, 0.4947], ["O", 0.4876, 0.3087, 0.9548], ["Hf", 0.2157, 0.5784, 0.736], ["O", 0.8532, 0.6899, 0.612], ["O", 0.8705, 0.3674, 0.4694], ["Al", 0.9216, 0.9219, 0.771], ["Al", 0.056, 0.1028, 0.8089], ["O", 0.9528, 0.9226, 0.8887], ["Al", 0.8391, 0.1703, 0.8411], ["O", 0.0324, 0.5687, 0.6564], ["O", 0.0213, 0.8237, 0.9611], ["O", 0.0222, 0.8264, 0.668], ["Al", 0.9114, 0.7874, 0.8542], ["O", 0.4583, 0.4359, 0.4775], ["O", 0.497, 0.6713, 0.7946], ["Hf", 0.2105, 0.8297, 0.7973], ["Hf", 0.5261, 0.2987, 0.5094], ["O", 0.9474, 0.9279, 0.5849], ["Hf", 0.9256, 0.406, 0.5436], ["Al", 0.975, 0.7931, 0.617], ["Hf", 0.3813, 0.0356, 0.6641], ["O", 0.3494, 0.4849, 0.7585], ["O", 0.9047, 0.0474, 0.8057], ["O", 0.3326, 0.2185, 0.5038], ["Al", 0.2471, 0.1874, 0.7448], ["O", 0.025, 0.5095, 0.4907], ["O", 0.4879, 0.7209, 0.524], ["Hf", 0.3184, 0.3341, 0.6555], ["O", 0.294, 0.694, 0.8389], ["Al", 0.8042, 0.2299, 0.6513], ["Hf", 0.8625, 0.4787, 0.8834], ["Hf", 0.6976, 0.9488, 0.6997], ["Hf", 0.1296, 0.6121, 0.8544], ["Hf", 0.8661, 0.5375, 0.6506], ["O", 0.8117, 0.3304, 0.8538], ["O", 0.8212, 0.4368, 0.5947], ["O", 0.0494, 0.5325, 0.5658], ["O", 0.6531, 0.3987, 0.5364], ["Hf", 0.8536, 0.8715, 0.5269], ["O", 0.6415, 0.5861, 0.6231], ["O", 0.4845, 0.5464, 0.8905], ["O", 0.262, 0.4367, 0.9463], ["O", 0.0671, 0.4755, 0.7396], ["O", 0.4978, 0.6417, 0.7114], ["O", 0.8649, 0.3165, 0.7677], ["Hf", 0.1707, 0.5659, 0.6162], ["O", 0.078, 0.915, 0.7581], ["O", 0.5223, 0.7651, 0.8778], ["Al", 0.3444, 0.6957, 0.5409], ["O", 0.0172, 0.3392, 0.0158], ["O", 0.6976, 0.8412, 0.5656], ["Hf", 0.1125, 0.2877, 0.8932], ["O", 0.4435, 0.0203, 0.597], ["O", 0.653, 0.8223, 0.7473], ["O", 0.1332, 0.6523, 0.7887], ["O", 0.1675, 0.6907, 0.9102], ["O", 0.8638, 0.9519, 0.7221], ["O", 0.684, 0.178, 0.8152], ["O", 0.4745, 0.242, 0.8619], ["O", 0.2512, 0.1769, 0.8889], ["O", 0.336, 0.6107, 0.5881], ["Hf", 0.3397, 0.0713, 0.8489], ["O", 0.7259, 0.8571, 0.6522], ["O", 0.6222, 0.1325, 0.9843], ["Al", 0.2079, 0.8879, 0.5918], ["O", 0.7512, 0.8194, 0.4801], ["O", 0.2389, 0.9239, 0.6468], ["Hf", 0.1244, 0.8583, 0.9101], ["O", 0.3518, 0.8736, 0.4603], ["O", 0.1277, 0.1158, 0.4649], ["O", 0.6241, 0.6614, 0.9749], ["O", 0.0362, 0.0919, 0.6548], ["O", 0.0919, 0.1835, 0.7621], ["O", 0.2186, 0.3037, 0.7077], ["Hf", 0.9994, 0.1021, 0.5931], ["Al", 0.3956, 0.3303, 0.8182], ["O", 0.0091, 0.1985, 0.8518], ["O", 0.2795, 0.5764, 0.6719], ["O", 0.5061, 0.0157, 0.8772], ["Al", 0.8058, 0.9482, 0.908], ["O", 0.1388, 0.143, 0.9922], ["O", 0.836, 0.1579, 0.6053], ["Hf", 0.0014, 0.3229, 0.7288], ["Hf", 0.6563, 0.6628, 0.9039], ["Hf", 0.101, 0.9619, 0.6908], ["O", 0.6548, 0.2056, 0.4791], ["O", 0.7094, 0.1317, 0.6864], ["O", 0.6262, 0.6058, 0.4582]]}, "structure_after_r2scan": {"lattice_angstrom": [[11.106, 0.0, 0.0], [0.0, 11.106, 0.0], [0.0, 0.0, 31.207]], "sites_fractional": [["Si", 0.0183, 0.0228, 0.4528], ["Ge", 0.25, 0.2124, 0.4544], ["Si", 0.9691, 0.4548, 0.4441], ["Ge", 0.2614, 0.7525, 0.4458], ["Si", 0.4759, 0.9566, 0.4551], ["Ge", 0.7556, 0.2646, 0.4415], ["Si", 0.5216, 0.5098, 0.4392], ["Ge", 0.7198, 0.7197, 0.4395], ["Si", 0.1243, 0.3567, 0.406], ["Ge", 0.3907, 0.1114, 0.4063], ["Si", 0.1105, 0.8707, 0.4071], ["Ge", 0.378, 0.6199, 0.3995], ["Si", 0.6254, 0.3766, 0.3949], ["Ge", 0.8819, 0.1196, 0.4033], ["Si", 0.6092, 0.8672, 0.4022], ["Ge", 0.8782, 0.613, 0.4018], ["Si", 0.0022, 0.245, 0.3567], ["Ge", 0.2455, 0.996, 0.36], ["Si", 0.0008, 0.7463, 0.358], ["Ge", 0.2407, 0.4933, 0.3584], ["Si", 0.5003, 0.2436, 0.3567], ["Ge", 0.7427, 0.9964, 0.3588], ["Si", 0.4972, 0.7484, 0.3546], ["Ge", 0.7494, 0.5015, 0.3532], ["Si", 0.1223, 0.125, 0.3114], ["Ge", 0.3778, 0.375, 0.3114], ["Si", 0.1223, 0.625, 0.3114], ["Ge", 0.3778, 0.875, 0.3114], ["Si", 0.6223, 0.125, 0.3114], ["Ge", 0.8778, 0.375, 0.3114], ["Si", 0.6223, 0.625, 0.3114], ["Ge", 0.8778, 0.875, 0.3114], ["Si", 0.0027, 0.0, 0.2669], ["Ge", 0.2472, 0.25, 0.2669], ["Si", 0.0027, 0.5, 0.2669], ["Ge", 0.2472, 0.75, 0.2669], ["Si", 0.5027, 0.0, 0.2669], ["Ge", 0.7472, 0.25, 0.2669], ["Si", 0.5027, 0.5, 0.2669], ["Ge", 0.7472, 0.75, 0.2669], ["Si", 0.1223, 0.375, 0.2224], ["Ge", 0.3778, 0.125, 0.2224], ["Si", 0.1223, 0.875, 0.2224], ["Ge", 0.3778, 0.625, 0.2224], ["Si", 0.6223, 0.375, 0.2224], ["Ge", 0.8778, 0.125, 0.2224], ["Si", 0.6223, 0.875, 0.2224], ["Ge", 0.8778, 0.625, 0.2224], ["Si", 0.0027, 0.25, 0.1779], ["Ge", 0.2472, 0.0, 0.1779], ["Si", 0.0027, 0.75, 0.1779], ["Ge", 0.2472, 0.5, 0.1779], ["Si", 0.5027, 0.25, 0.1779], ["Ge", 0.7472, 0.0, 0.1779], ["Si", 0.5027, 0.75, 0.1779], ["Ge", 0.7472, 0.5, 0.1779], ["Si", 0.1223, 0.125, 0.1335], ["Ge", 0.3778, 0.375, 0.1335], ["Si", 0.1223, 0.625, 0.1335], ["Ge", 0.3778, 0.875, 0.1335], ["Si", 0.6223, 0.125, 0.1335], ["Ge", 0.8778, 0.375, 0.1335], ["Si", 0.6223, 0.625, 0.1335], ["Ge", 0.8778, 0.875, 0.1335], ["Si", 0.0029, 0.9991, 0.0878], ["Ge", 0.2477, 0.2474, 0.088], ["Si", 0.9985, 0.5104, 0.0901], ["Ge", 0.2565, 0.7461, 0.0871], ["Si", 0.4921, 0.0046, 0.0881], ["Ge", 0.7532, 0.2503, 0.0866], ["Si", 0.5025, 0.5026, 0.0859], ["Ge", 0.7449, 0.7533, 0.0886], ["Si", 0.1274, 0.3888, 0.049], ["Ge", 0.3714, 0.1259, 0.0383], ["Si", 0.1358, 0.8823, 0.0461], ["Ge", 0.3867, 0.6263, 0.0346], ["Si", 0.6266, 0.3784, 0.0422], ["Ge", 0.8751, 0.1162, 0.0396], ["Si", 0.6092, 0.8737, 0.0465], ["Ge", 0.8839, 0.6427, 0.0417], ["Si", 0.9864, 0.2287, 0.9864], ["Ge", 0.23, 0.0103, 0.9894], ["Si", 0.0479, 0.7334, 0.0023], ["Ge", 0.238, 0.4972, 0.9948], ["Si", 0.5287, 0.2339, 0.9992], ["Ge", 0.7176, 0.0091, 0.0035], ["Si", 0.5226, 0.752, 0.9921], ["Ge", 0.7349, 0.5354, 0.9981], ["O", 0.7627, 0.9289, 0.9587], ["O", 0.3038, 0.179, 0.6314], ["O", 0.7783, 0.7734, 0.8874], ["O", 0.5323, 0.7697, 0.6171], ["O", 0.8209, 0.6196, 0.7006], ["O", 0.1858, 0.033, 0.577], ["Al", 0.0861, 0.6277, 0.5195], ["Al", 0.4445, 0.6165, 0.847], ["Hf", 0.4114, 0.3638, 0.9039], ["O", 0.7451, 0.5197, 0.8602], ["O", 0.4852, 0.2628, 0.5717], ["O", 0.4644, 0.2119, 0.6873], ["O", 0.6827, 0.3188, 0.6502], ["Hf", 0.6253, 0.4114, 0.5985], ["O", 0.5401, 0.4197, 0.811], ["O", 0.0992, 0.7866, 0.8488], ["O", 0.889, 0.7822, 0.803], ["Al", 0.6204, 0.1226, 0.8624], ["O", 0.9491, 0.3027, 0.9419], ["Al", 0.6077, 0.2693, 0.699], ["O", 0.0807, 0.4243, 0.8816], ["O", 0.287, 0.7532, 0.7394], ["Al", 0.4574, 0.8632, 0.8959], ["O", 0.1317, 0.7501, 0.5971], ["O", 0.7833, 0.5157, 0.9428], ["Hf", 0.3426, 0.1387, 0.5717], ["O", 0.0164, 0.2475, 0.56], ["O", 0.4733, 0.8293, 0.9521], ["Hf", 0.4692, 0.6187, 0.646], ["O", 0.7035, 0.5617, 0.7769], ["O", 0.5071, 0.9409, 0.7044], ["O", 0.6137, 0.381, 0.7369], ["O", 0.393, 0.898, 0.7958], ["O", 0.1142, 0.6053, 0.9918], ["O", 0.9115, 0.3382, 0.678], ["O", 0.3355, 0.8456, 0.561], ["Al", 0.701, 0.7544, 0.6162], ["O", 0.2749, 0.0616, 0.7178], ["Al", 0.5422, 0.5202, 0.7576], ["O", 0.2008, 0.0213, 0.8245], ["O", 0.3441, 0.2204, 0.795], ["O", 0.3234, 0.458, 0.8479], ["Hf", 0.4698, 0.794, 0.7509], ["O", 0.518, 0.9893, 0.5036], ["Hf", 0.7872, 0.6996, 0.7543], ["O", 0.9683, 0.6121, 0.8712], ["Hf", 0.526, 0.8734, 0.5574], ["O", 0.764, 0.0655, 0.8824], ["O", 0.4752, 0.4372, 0.6371], ["O", 0.3098, 0.9305, 0.8909], ["Hf", 0.7243, 0.3848, 0.8064], ["O", 0.2176, 0.3882, 0.6152], ["O", 0.2334, 0.6763, 0.5015], ["O", 0.9795, 0.7361, 0.521], ["O", 0.9406, 0.991, 0.4949], ["O", 0.484, 0.3091, 0.9578], ["Hf", 0.2344, 0.5715, 0.7379], ["O", 0.8562, 0.6944, 0.6129], ["O", 0.8719, 0.3638, 0.4711], ["Al", 0.9384, 0.9186, 0.778], ["Al", 0.0745, 0.1101, 0.8158], ["O", 0.9614, 0.9046, 0.8889], ["Al", 0.8524, 0.1589, 0.8457], ["O", 0.0298, 0.5649, 0.6493], ["O", 0.0286, 0.8132, 0.9602], ["O", 0.0308, 0.8222, 0.6712], ["Al", 0.9281, 0.7635, 0.8585], ["O", 0.4468, 0.4314, 0.4741], ["O", 0.4869, 0.648, 0.7919], ["Hf", 0.2271, 0.8188, 0.8005], ["Hf", 0.5211, 0.3022, 0.5101], ["O", 0.9556, 0.9203, 0.5877], ["Hf", 0.9498, 0.3963, 0.5442], ["Al", 0.9858, 0.786, 0.6201], ["Hf", 0.3961, 0.0428, 0.6677], ["O", 0.3687, 0.4621, 0.7566], ["O", 0.9259, 0.0531, 0.808], ["O", 0.3311, 0.2166, 0.5063], ["Al", 0.2503, 0.1926, 0.7485], ["O", 0.0295, 0.5083, 0.4874], ["O", 0.4974, 0.7267, 0.5247], ["Hf", 0.3267, 0.3408, 0.6605], ["O", 0.3144, 0.7059, 0.8471], ["Al", 0.8101, 0.2255, 0.659], ["Hf", 0.8967, 0.4529, 0.8942], ["Hf", 0.6988, 0.9545, 0.7051], ["Hf", 0.1615, 0.5956, 0.8603], ["Hf", 0.8625, 0.5323, 0.6485], ["O", 0.8431, 0.3189, 0.8573], ["O", 0.8291, 0.4281, 0.5898], ["O", 0.0749, 0.5212, 0.5621], ["O", 0.6292, 0.4191, 0.536], ["Hf", 0.8637, 0.8599, 0.5299], ["O", 0.6547, 0.581, 0.6243], ["O", 0.5064, 0.5203, 0.8938], ["O", 0.2554, 0.4103, 0.9441], ["O", 0.0748, 0.4957, 0.7343], ["O", 0.5083, 0.6328, 0.7096], ["O", 0.8736, 0.3529, 0.7712], ["Hf", 0.1807, 0.5605, 0.6163], ["O", 0.0901, 0.907, 0.7611], ["O", 0.535, 0.7365, 0.8747], ["Al", 0.3532, 0.6979, 0.5418], ["O", 0.0165, 0.3366, 0.0195], ["O", 0.7071, 0.8464, 0.5677], ["Hf", 0.1201, 0.2691, 0.9095], ["O", 0.4517, 0.0202, 0.5997], ["O", 0.6527, 0.8159, 0.7504], ["O", 0.1657, 0.6298, 0.7946], ["O", 0.1912, 0.6853, 0.9151], ["O", 0.8536, 0.9142, 0.7326], ["O", 0.7, 0.1915, 0.8191], ["O", 0.4978, 0.2259, 0.8706], ["O", 0.279, 0.2111, 0.8887], ["O", 0.3454, 0.6117, 0.5893], ["Hf", 0.3555, 0.0817, 0.8509], ["O", 0.7266, 0.8632, 0.6564], ["O", 0.6224, 0.1299, 0.9832], ["Al", 0.2227, 0.8845, 0.5963], ["O", 0.7579, 0.8027, 0.4843], ["O", 0.2633, 0.9164, 0.6513], ["Hf", 0.1395, 0.85, 0.91], ["O", 0.3543, 0.8753, 0.4607], ["O", 0.1307, 0.1081, 0.4665], ["O", 0.6259, 0.6532, 0.9728], ["O", 0.0537, 0.0803, 0.6618], ["O", 0.0996, 0.2001, 0.7699], ["O", 0.2186, 0.3089, 0.7111], ["Hf", 0.0082, 0.0928, 0.6002], ["Al", 0.3906, 0.3737, 0.8038], ["O", 0.0271, 0.1756, 0.8649], ["O", 0.2901, 0.5589, 0.6723], ["O", 0.5195, 0.9977, 0.8693], ["Al", 0.8127, 0.9254, 0.9072], ["O", 0.1104, 0.1616, 0.969], ["O", 0.8464, 0.1439, 0.6151], ["Hf", 0.0099, 0.3377, 0.7324], ["Hf", 0.6648, 0.6297, 0.9014], ["Hf", 0.1246, 0.9481, 0.6955], ["O", 0.654, 0.2142, 0.481], ["O", 0.7176, 0.1436, 0.6987], ["O", 0.6255, 0.598, 0.4575]]}, "definitions": "The barrier for holes is the channel's valence edge less the insulator's, and that for electrons is the insulator's conduction edge less the channel's. By our own rule, the glass's valence edge passes over one filled level for every 20 anions, which in oxides usually puts it 0.2 to 0.7 eV under the highest, and with nitrogen can put it further. Its conduction edge passes over up to as many empty levels that are spread over fewer than ten atoms.", "run_times": ["r²SCAN and HSE06 on the channel's crystal in our DFT code (8 atoms): 40 s on 16 vCPUs (AMD EPYC).", "melt, quench and vibrations of the glass with PET-MAD, 6 runs (112 atoms): 1,629 to 2,533 s each on 4 vCPUs (AMD EPYC).", "r²SCAN relaxation of the glass in our DFT code, 6 runs (112 atoms): 223 to 724 s each on 16 vCPUs (AMD EPYC, Intel Xeon).", "levels of the glass in our DFT code, once with HSE06 and twice with dielectric-dependent PBE0, 6 runs (112 atoms): 414 to 774 s each on 16 vCPUs (AMD EPYC, Intel Xeon).", "melt and quench of the insulator on the channel with PET-MAD, 4 runs (230 atoms): 605 to 2,237 s each on 16 vCPUs (AMD EPYC, Intel Xeon).", "r²SCAN dynamics of the stack in our DFT code, 156 runs (230 atoms): 985 to 4,867 s each on 16 vCPUs (AMD EPYC, Intel Xeon).", "r²SCAN relaxation of the stack in our DFT code, 8 runs (230 atoms): 220 to 393 s each on 16 vCPUs (AMD EPYC)."]}